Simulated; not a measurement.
{"material": "amorphous Ga₃₄In₃₄Sn₃₂ oxide", "family": "amorphous oxide semiconductors", "design": {"base": "Sn", "second": "Ga", "second_percent": 34, "third": "In", "third_percent": 34, "fourth": null, "fourth_percent": 0}, "nominal_atomic_percent": {"Ga": 12.78, "In": 12.78, "O": 62.41, "Sn": 12.03}, "method": "One cell of this glass, which learned potentials quenched from the melt and DFT then relaxed. One cell's values scatter about the glass's. Springs kept the hot anions from pairing. So fast a quench leaves more disorder than a real glass has, and the composition may really crystallise or unmix. VASP then calculated the cells in r²SCAN+rVV10 at one k-point, without spin. A cell counts as relaxed if no force is over 0.15 eV/Å. A learned potential proposes how the ions follow a strain or a field, and directions in which it slides are pinned. That can leave one cell's modulus a fifth too high. The moduli are Voigt's averages, an upper bound. Neighbours are counted within 1.32 times the cation's usual distance to its three nearest anions, and their means are over the cations. The mean bond length averages each kind of bond's median. The formation energy is from the elements' crystals and molecules, whose runs had their own cutoff and k-meshes, with no correction. The electrons' responses are plain r²SCAN's. ε∞ is from our DFT code, by perturbation theory on a 3×3×3 mesh, with the cells as VASP had relaxed them. The ions' part of κ is VASP's, with Born charges from a finite field at one k-point. The spectrum is VASP's, of independent electrons on a 3×3×3 mesh, with the empty bands raised by HSE06's shift. Tauc's line is fitted where α is 30,000 to 200,000 per cm, and no gap is given where it ends well below the cells' lowest transitions. The index is at 633 nm, from our DFT code's ε∞, with that spectrum's dispersion.", "check_against_measurements": {"summary": "Against measurements on dense films and bulk glasses of oxides and oxynitrides, this method's mean error, and its root-mean-square error in a change, were: density 1% low and 5% (45 cases); Young's modulus 18% low and 21% (29 cases); index 1% high and 3% (34 cases); dielectric constant κ 3% low and 37% (76 cases); Tauc gap 13% low and 23% (31 cases, and 1 with no value). Over amorphous materials of all sorts, they were 1% high and 2% for 50 bond lengths, and 1% high and 13% for 53 coordination numbers. No formation energy or thermal conductivity was compared. Those cases had ε∞ from VASP's finite field at one k-point, so the index and κ with our DFT code's ε∞ haven't been compared with measurements.", "properties": {"density": {"bar": "met", "least_change_taken_as_resolved": "12%"}, "Young's modulus": {"bar": "missed, with an error in a change of 21% (23% among films), against a bar of 11% and 64% for predicting no change", "least_change_taken_as_resolved": "26%"}, "refractive index": {"bar": "missed, with an error in a change of 4.1% among films, against a bar of 3.5% and 19% for predicting no change", "least_change_taken_as_resolved": "7%"}, "dielectric constant κ": {"bar": "missed, with an error in a change of 37% (45% among films), against a bar of 15% and 90% for predicting no change", "least_change_taken_as_resolved": "57%"}, "mean bond length": {"bar": "missed, with an error in a change of 2.7% among films, against a bar of 2% and 22% for predicting no change", "least_change_taken_as_resolved": "4%"}, "mean coordination number": {"bar": "missed, with an error in a change of 13% (15% among films), against a bar of 10% and 69% for predicting no change", "least_change_taken_as_resolved": "17%"}}}, "atoms_in_the_cell": {"Ga": 13, "In": 13, "O": 63, "Sn": 12}, "density_g_per_cm3": 6.26, "youngs_modulus_gpa": 115.235, "mean_coordination": 5.316, "mean_bond_length_angstrom": 2.043, "formation_energy_ev_per_atom": -1.848, "static_dielectric_constant": 16.76, "refractive_index": 2.08, "bulk_modulus_gpa": 123.838, "shear_modulus_gpa": 42.841, "electronic_dielectric_constant": 4.12, "hse06_gap_between_levels_at_gamma_ev": 2.3, "failures": [], "structure_from_the_learned_potential": {"cubic_cell_side_angstrom": 10.873, "positions_angstrom": {"Ga": [[5.733, 5.023, 7.332], [6.104, 9.11, 4.266], [8.035, 2.792, 8.877], [2.549, 9.159, 3.676], [0.324, 2.253, 8.769], [4.399, 8.937, 6.735], [3.387, 10.322, 9.134], [6.421, 2.326, 0.476], [6.484, 4.726, 4.094], [9.387, 3.462, 5.075], [4.267, 7.162, 9.011], [6.494, 5.734, 0.888], [5.073, 2.346, 8.145]], "In": [[0.711, 4.404, 2.649], [3.603, 6.963, 1.433], [0.182, 7.608, 1.808], [1.001, 10.624, 0.761], [7.298, 1.634, 3.45], [10.042, 9.812, 4.163], [8.515, 6.721, 3.631], [3.808, 6.465, 5.007], [4.299, 0.732, 5.27], [1.154, 0.003, 7.003], [7.54, 7.413, 9.389], [4.684, 10.614, 1.937], [8.574, 8.188, 6.635]], "O": [[8.673, 0.019, 3.07], [5.089, 6.773, 0.094], [2.353, 3.201, 2.839], [7.542, 9.188, 8.14], [0.644, 0.158, 5.011], [7.976, 6.118, 10.866], [0.811, 9.382, 2.778], [4.346, 8.52, 4.606], [10.808, 6.16, 9.854], [9.706, 3.425, 8.577], [3.147, 10.777, 0.089], [6.236, 9.06, 2.341], [3.806, 7.226, 7.044], [5.664, 1.518, 6.635], [1.994, 7.54, 4.443], [3.011, 0.147, 3.536], [4.599, 9.036, 8.753], [9.147, 8.294, 2.352], [0.699, 6.759, 7.375], [6.67, 0.706, 1.349], [6.766, 5.965, 2.724], [4.244, 1.816, 1.479], [5.777, 0.221, 3.893], [9.661, 0.271, 0.276], [5.94, 9.843, 6.108], [3.099, 3.944, 0.2], [10.628, 6.065, 3.389], [5.669, 3.138, 3.65], [10.0, 8.674, 8.516], [8.181, 2.037, 5.406], [1.622, 6.073, 1.383], [8.896, 10.207, 5.959], [3.375, 8.873, 2.018], [8.133, 2.67, 10.7], [3.157, 10.299, 6.428], [0.072, 3.056, 4.167], [2.574, 6.792, 9.751], [5.529, 5.36, 5.551], [0.026, 3.886, 0.741], [1.301, 4.151, 8.602], [10.423, 4.737, 6.14], [10.043, 7.861, 5.152], [5.804, 3.994, 1.033], [1.205, 1.716, 10.333], [5.275, 2.039, 9.944], [10.461, 0.549, 8.386], [1.785, 9.608, 8.577], [4.023, 5.575, 2.963], [7.802, 0.981, 8.461], [8.639, 2.893, 2.511], [2.917, 2.29, 5.274], [0.637, 8.699, 0.099], [7.348, 7.894, 4.887], [2.177, 5.109, 5.462], [0.491, 1.256, 2.119], [3.39, 1.263, 8.574], [5.854, 6.379, 8.513], [7.933, 9.212, 10.608], [8.228, 4.825, 4.646], [1.054, 2.138, 7.076], [6.644, 3.588, 8.057], [4.113, 3.904, 7.624], [8.527, 6.348, 7.753]], "Sn": [[7.936, 9.828, 1.575], [3.247, 1.975, 10.554], [0.871, 7.908, 9.109], [1.514, 1.608, 3.876], [0.584, 6.436, 5.359], [2.335, 3.596, 6.736], [9.775, 2.187, 1.082], [4.208, 3.672, 2.289], [10.21, 5.329, 8.066], [9.008, 10.288, 9.238], [1.502, 5.005, 10.465], [7.364, 0.416, 6.569]]}}, "structure_relaxed_by_dft": {"cubic_cell_side_angstrom": 10.862, "positions_angstrom": {"Ga": [[5.728, 5.047, 7.317], [6.094, 9.095, 4.239], [8.025, 2.811, 8.881], [2.543, 9.15, 3.661], [0.33, 2.272, 8.762], [4.4, 8.922, 6.725], [3.383, 10.34, 9.071], [6.426, 2.31, 0.476], [6.474, 4.713, 4.084], [9.378, 3.435, 5.083], [4.262, 7.16, 9.005], [6.503, 5.721, 0.868], [5.066, 2.371, 8.137]], "In": [[0.721, 4.402, 2.661], [3.608, 6.956, 1.434], [0.182, 7.593, 1.807], [1.02, 10.599, 0.773], [7.296, 1.614, 3.478], [10.044, 9.808, 4.162], [8.512, 6.705, 3.624], [3.797, 6.459, 4.994], [4.303, 0.735, 5.269], [1.134, 0.013, 6.999], [7.539, 7.427, 9.375], [4.676, 10.603, 1.925], [8.561, 8.197, 6.615]], "O": [[8.638, 10.849, 3.087], [5.087, 6.76, 0.079], [2.36, 3.193, 2.833], [7.537, 9.269, 8.099], [0.675, 0.136, 5.002], [7.983, 6.066, 10.803], [0.803, 9.366, 2.77], [4.323, 8.519, 4.588], [10.791, 6.151, 9.848], [9.696, 3.442, 8.569], [3.152, 10.767, 0.062], [6.218, 9.028, 2.316], [3.788, 7.205, 7.031], [5.66, 1.477, 6.666], [1.985, 7.528, 4.433], [3.012, 0.149, 3.53], [4.602, 9.035, 8.736], [9.126, 8.263, 2.316], [0.688, 6.768, 7.366], [6.663, 0.681, 1.336], [6.77, 5.953, 2.707], [4.234, 1.807, 1.479], [5.755, 0.214, 3.871], [9.638, 0.246, 0.308], [5.944, 9.813, 6.081], [3.107, 3.948, 0.195], [10.613, 6.058, 3.39], [5.657, 3.112, 3.657], [9.964, 8.659, 8.538], [8.166, 2.019, 5.44], [1.628, 6.064, 1.389], [8.917, 10.209, 5.95], [3.359, 8.875, 1.985], [8.149, 2.669, 10.709], [3.167, 10.314, 6.471], [0.088, 3.041, 4.178], [2.565, 6.781, 9.739], [5.519, 5.367, 5.531], [0.031, 3.882, 0.751], [1.318, 4.138, 8.6], [10.412, 4.736, 6.137], [10.041, 7.86, 5.146], [5.803, 3.982, 1.036], [1.188, 1.722, 10.348], [5.268, 2.031, 9.935], [10.451, 0.558, 8.399], [1.768, 9.599, 8.564], [4.019, 5.568, 2.965], [7.798, 1.0, 8.493], [8.643, 2.864, 2.536], [2.929, 2.295, 5.273], [0.635, 8.687, 0.102], [7.347, 7.885, 4.869], [2.169, 5.101, 5.449], [0.492, 1.236, 2.132], [3.351, 1.315, 8.552], [5.869, 6.423, 8.481], [7.9, 9.19, 10.583], [8.22, 4.809, 4.648], [1.022, 2.143, 7.042], [6.635, 3.61, 8.051], [4.106, 3.932, 7.61], [8.507, 6.36, 7.731]], "Sn": [[7.925, 9.804, 1.565], [3.238, 1.977, 10.549], [0.862, 7.903, 9.105], [1.526, 1.606, 3.876], [0.579, 6.428, 5.356], [2.328, 3.592, 6.729], [9.783, 2.181, 1.094], [4.209, 3.663, 2.289], [10.187, 5.34, 8.056], [9.005, 10.297, 9.254], [1.501, 5.001, 10.459], [7.361, 0.366, 6.624]]}}, "run_times": ["r²SCAN response to a field in our DFT code, 4 runs (101 atoms): 26 to 36 s each on one H100."]}